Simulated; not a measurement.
{"material": "amorphous Si₆₈B₁₇Al₉Ba₆ oxynitride with 21% N", "family": "silicate glasses and oxynitrides", "design": {"base": "Si", "second": "Al", "second_percent": 9, "third": "Ba", "third_percent": 6, "fourth": "B", "fourth_percent": 17, "nitrogen": 21}, "nominal_atomic_percent": {"Al": 3.41, "B": 6.44, "Ba": 2.27, "N": 13.04, "O": 49.05, "Si": 25.78}, "method": "The learned potential PET-MAD-S 1.6 cooled 6 melts of about 99 atoms (starting temperature 3800 to 4500 K) at 110 to 120 K/ps, with its pressure corrected to DFT's, to 45% of their starting temperature, and then to 300 K in a few ps. r²SCAN+rVV10 then relaxed each glass's atoms and volume at 0 K. Springs kept the hot anions from pairing. So fast a quench leaves more disorder than a real glass has, and the composition may really crystallise or unmix. VASP then calculated the cells in r²SCAN+rVV10 at one k-point, without spin. A learned potential proposes how the ions follow a strain or a field, and directions in which it slides are pinned. That can leave one cell's modulus a fifth too high. The moduli are Voigt's averages, an upper bound. Neighbours are counted within 1.32 times the cation's usual distance to its three nearest anions, and their means are over the cations. The mean bond length averages each kind of bond's median. The formation energy is from the elements' crystals and molecules, with no correction. The electrons' responses are plain r²SCAN's. The spectrum is of independent electrons on a finer mesh, with the empty bands raised by HSE06's shift. Tauc's line is fitted where α is 30,000 to 200,000 per cm, and no gap is given where it ends well below the cells' lowest transitions. The index is at 633 nm, from ε∞ in a finite field, with that spectrum's dispersion.", "check_against_measurements": {"summary": "Against measurements on dense films and bulk glasses of oxides and oxynitrides, this method's mean error, and its root-mean-square error in a change, were: density 1% low and 5% (45 cases); Young's modulus 18% low and 21% (29 cases); index 1% high and 3% (34 cases); dielectric constant κ 3% low and 37% (76 cases); Tauc gap 13% low and 23% (31 cases, and 1 with no value). Over amorphous materials of all sorts, they were 1% high and 2% for 50 bond lengths, and 1% high and 13% for 53 coordination numbers. No formation energy or thermal conductivity was compared.", "properties": {"density": {"bar": "met", "least_change_taken_as_resolved": "12%"}, "Young's modulus": {"bar": "missed, with an error in a change of 21% (23% among films), against a bar of 11% and 64% for predicting no change", "least_change_taken_as_resolved": "26%"}, "refractive index": {"bar": "missed, with an error in a change of 4.1% among films, against a bar of 3.5% and 19% for predicting no change", "least_change_taken_as_resolved": "7%"}, "dielectric constant κ": {"bar": "missed, with an error in a change of 37% (45% among films), against a bar of 15% and 90% for predicting no change", "least_change_taken_as_resolved": "57%"}, "Tauc gap": {"bar": "missed, with an error in a change of 23%, against a bar of 9% and 39% for predicting no change", "least_change_taken_as_resolved": "26%"}, "mean bond length": {"bar": "missed, with an error in a change of 2.7% among films, against a bar of 2% and 22% for predicting no change", "least_change_taken_as_resolved": "4%"}, "mean coordination number": {"bar": "missed, with an error in a change of 13% (15% among films), against a bar of 10% and 69% for predicting no change", "least_change_taken_as_resolved": "17%"}}}, "caution": "Some of these results are doubtful; see the notes after them.", "density_g_per_cm3": {"mean": 2.601, "standard_error": 0.015, "cells": 6}, "youngs_modulus_gpa": {"mean": 77.056, "standard_error": 3.322, "cells": 6}, "refractive_index": {"mean": 1.599, "standard_error": 0.007, "cells": 4}, "static_dielectric_constant": {"mean": 5.547, "standard_error": 0.133, "cells": 4}, "tauc_gap_ev": {"mean": 5.71, "standard_error": 0.184, "cells": 4}, "mean_coordination": {"mean": 4.022, "standard_error": 0.025, "cells": 6}, "mean_bond_length_angstrom": {"mean": 1.776, "standard_error": 0.008, "cells": 6}, "formation_energy_ev_per_atom": {"mean": -2.489, "standard_error": 0.01, "cells": 6}, "neighbours": {"Al": {"N": {"number": 1.4, "median_distance_angstrom": 1.856}, "O": {"number": 2.65, "median_distance_angstrom": 1.753}}, "B": {"N": {"number": 1.342, "median_distance_angstrom": 1.434}, "O": {"number": 1.474, "median_distance_angstrom": 1.383}}, "Ba": {"N": {"number": 1.5, "median_distance_angstrom": 2.876}, "O": {"number": 6.071, "median_distance_angstrom": 2.89}}, "N": {"Al": {"number": 0.359, "median_distance_angstrom": 1.856}, "B": {"number": 0.654, "median_distance_angstrom": 1.434}, "Ba": {"number": 0.269, "median_distance_angstrom": 2.876}, "Si": {"number": 1.744, "median_distance_angstrom": 1.715}}, "O": {"Al": {"number": 0.182, "median_distance_angstrom": 1.753}, "B": {"number": 0.192, "median_distance_angstrom": 1.383}, "Ba": {"number": 0.291, "median_distance_angstrom": 2.89}, "Si": {"number": 1.64, "median_distance_angstrom": 1.627}}, "Si": {"N": {"number": 0.883, "median_distance_angstrom": 1.715}, "O": {"number": 3.11, "median_distance_angstrom": 1.627}}}, "spectrum": {"note": "Near and below the gap it includes the defect states that so fast a quench leaves.", "photon_energy_ev": [4.7, 5.2, 5.7, 6.2, 6.7, 7.2, 7.7, 8.2, 8.7], "epsilon_2": [0.003, 0.01, 0.044, 0.101, 0.248, 0.48, 0.693, 0.992, 1.334]}, "notes_on_the_results": {"known_limit": "Over the 6 cells of amorphous Si₆₈B₁₇Al₉Ba₆ oxynitride with 21% N, 7 of the 38 B atoms have only two neighbours. The learned potential's fast quench often leaves such atoms, so boron's coordination here, and the properties that depend on it, needn't be a real glass's.", "remarks": ["HSE06's highest filled and lowest empty levels at Γ, which may be a defect's, lie 5.21, 5.30, 3.98, 4.51 eV apart in the cells. It puts the six levels on each side of the gap 0.95 eV further apart, on average, than r²SCAN does.", "Tauc's line is fitted to the cells' mean r²SCAN spectrum of independent electrons, raised by that much, where α is 30,000 to 200,000 cm⁻¹. α first reaches 10,000 cm⁻¹ at 5.80 eV and 100,000 cm⁻¹ at 7.25 eV.", "The cells' own indices are 1.584, 1.599, 1.616, 1.595, and those cells' mean density is 2.609 g/cm³."]}, "run_times": ["melt and quench on the learned potential PET-MAD-S 1.6, 6 runs (98 to 100 atoms): 7,029 to 7,538 s each on 4 vCPUs (AMD EPYC).", "r²SCAN+rVV10 relaxation in VASP, 6 runs (98 to 100 atoms): 407 to 1,077 s each on 16 vCPUs (AMD EPYC, Intel Xeon).", "r²SCAN response to a field in VASP, 4 runs (98 to 100 atoms): 693 to 2,227 s each on 16 vCPUs (AMD EPYC, Intel Xeon).", "r²SCAN+rVV10 force constants in VASP, 4 runs (98 to 100 atoms): 488 to 775 s each on 16 vCPUs (AMD EPYC, Intel Xeon).", "r²SCAN+rVV10 elastic constants in VASP, 6 runs (98 to 100 atoms): 681 to 1,216 s each on 16 vCPUs (AMD EPYC, Intel Xeon).", "HSE06 levels in VASP, 4 runs (98 to 100 atoms): 125 to 272 s each on 16 vCPUs (AMD EPYC).", "r²SCAN optical spectrum in VASP, 4 runs (98 to 100 atoms): 367 to 749 s each on 16 vCPUs (AMD EPYC, Intel Xeon).", "r²SCAN response to a field in VASP (again, by damped steps, as the Born charges had missed their sum rule) (100 atoms): 2,161 s on 16 vCPUs (AMD EPYC)."]}